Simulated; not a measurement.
{"property": "binding energies and charge levels of a defect pair", "host": "zinc-blende GaP", "formula": "GaP", "space_group": "F-43m", "defect": "N on a site of P next to S on a site of P", "symbol": "N_P–S_P", "method": "The defects' values and the gaps are calculated by DFT, and not measured. The main ones are the hybrid HSE06's, with r²SCAN's beside them where those were obtained. The program is the DFT code, a plane-wave PAW code, at 420 eV, with one mean-value k-point in each supercell. In every functional the cell is held at r²SCAN's lattice, and the host's sites and the distances between them are r²SCAN's. At each charge r²SCAN relaxed many starts in the small cell (sites, bonds made or broken, spins and random moves), and the best of those in the main cell. HSE06 then relaxed the best few at the charges that might be stable, with further starts where a carrier might settle on one atom. In the main cell the lowest states' energies add r²SCAN's change from that k-point to a 2×2×2 mesh. Charged cells have Kumagai and Oba's correction (Phys. Rev. B 89, 195205), by our own code, with the static permittivity. Band edges are the perfect crystal's in the same functional, a hybrid's from a coarse mesh plus r²SCAN's change to a fine one, and they aren't shifted to the measured gap. As a check of the size, r²SCAN's lowest structures were relaxed again in the large cell. There is no spin–orbit coupling, dispersion term or vibrational energy. Each run's spin is collinear and fixed. Open shells with no net spin were tried only on dangling bonds in a covalent crystal, or where some moments had turned over by themselves. Holes on separate anions were mostly tried only with parallel spins, so their net spin is undecided.", "known_error": "Against 60 measured levels of pairs, most of them in Si and none a deep one in an oxide, this method's HSE06 missed by 0.09 eV on average and by at most 0.42, so close levels or spins may be in the wrong order, and 14 of the 60 came out metastable or at or beyond a band's edge. Against 18 measured binding energies HSE06 missed by 0.21 eV on average and by at most 0.74, nearly always binding too strongly. Other functionals' values weren't checked against measurements. Levels in wide-gap oxides and nitrides are probably less sure, since they move with the share of exact exchange. The large cell moved about 95% of r²SCAN's levels and bindings by 0.09 eV or less, though it tends to move a layered host's further. Searching 61 defects again, with three times the random moves, found a lower state in HSE06 for 5 of them, by 0.2 to 0.5 eV, and at 7 of 183 stable charges.", "definitions": "The two parts are nearest neighbours of their kinds of site, and an interstitial lies beside its partner or on an atom beside it. A binding energy is the separate parts' energy less the pair's, so it's positive where they attract. At a fixed charge the parts share it in the cheapest way that their counted states allow, which may leave a hole (h⁺) or an electron (e⁻) to the crystal. At a given Fermi level each has its own stable charge, and electrons come and go at that level. A neutral defect is the lowest of its neutral state and its charged ones with their carriers given to the crystal, at the band's edge or self-trapped. Each charge has the lowest sites, shape and spin that were found for it, so a level may join states on unlike sites. Levels are thermodynamic. Stable charges, structures and unlabelled values are HSE06's. A level at or just beyond an edge is of a localised state, and may lie inside the real gap, above all where HSE06's is too narrow. Another functional's values are for the same charges, from its own valence band, and may lie outside its own gap. They're left out where no such state was obtained in it, or its lowest isn't counted. A state isn't counted if a carrier has over 30% of its weight spread on the far half of the atoms, so shallow, hydrogen-like levels are missing, and such a donor or acceptor shows as charged across the gap. Nor is one in which the host breaks down at an extreme charge, by joining its anions with more holes than the parts bring or by further atoms leaving their sites, though most that have a milder charge's shape do count, as do most pairs with v_O at +2. Such states weren't searched in full. A state's energy is its cell's less the perfect cell's, with its electrons exchanged at the valence band's top and no reservoir for its atoms. Its nearest atoms are in Å from its middle. An atom's moment is the spin in its share of the cell, which can be a neighbour's dangling bond's. A small v is a vacancy.", "notes_with_values_in_HSE06_unless_they_name_another_method": ["Some of these results are doubtful; see the notes after them."], "band_gap_eV": {"HSE06": 2.24, "r2SCAN": 1.84}, "binding_energies": {"at_fixed_charge": [{"reaction": "N_P(0) + S_P(+1) → N_P–S_P(+1)", "binding_eV": {"HSE06": 0.02, "r2SCAN": 0.03, "r2SCAN_in_the_large_cell": 0.02}}, {"reaction": "N_P(0) + S_P(+1) + 2 e⁻ → N_P–S_P(-1)", "binding_eV": {"HSE06": 0.71}}], "by_fermi_level_in_HSE06": [{"fermi_level": "the valence band's top", "reaction": "N_P(0) + S_P(+1) → N_P–S_P(+1)", "binding_eV": {"HSE06": 0.02}}, {"fermi_level": "mid-gap", "reaction": "N_P(0) + S_P(+1) → N_P–S_P(+1)", "binding_eV": {"HSE06": 0.02}}, {"fermi_level": "the conduction band's bottom", "reaction": "N_P(0) + S_P(+1) + 2 e⁻ → N_P–S_P(-1)", "binding_eV": {"HSE06": 0.71}}], "between_neutral_defects_in_HSE06": {"binding_eV": {"HSE06": 0.29}, "with_their_carriers_in_the_crystal": ["S_P(+1)"]}, "further_apart_in_r2SCAN": {"charge": 1, "about": "Some pairings beyond nearest neighbours, on the nearest pair's kinds of site, each relaxed once at its spin, with no search. A negative energy means that it's bound more strongly.", "pairings": [{"sites_apart_Å": 5.45, "energy_above_the_nearest_pair_eV": {"r2SCAN": -0.01}}]}}, "stable_charges_in_HSE06": [1, -1], "charge_transition_levels": [{"transition": "(+1/-1)", "above_valence_band_eV": {"HSE06": 1.89, "r2SCAN": 1.57, "r2SCAN_in_the_large_cell": 1.57}, "below_conduction_band_in_HSE06_eV": 0.34}], "levels_of_metastable_charges_between": [{"transition": "(+1/0)", "above_valence_band_eV": {"HSE06": 1.97, "r2SCAN": 1.6}, "below_conduction_band_in_HSE06_eV": 0.27}, {"transition": "(0/-1)", "above_valence_band_eV": {"HSE06": 1.82, "r2SCAN": 1.54}, "below_conduction_band_in_HSE06_eV": 0.42}], "parts_alone": {"N_P": {"stable_charges_in_HSE06": [0], "charge_transition_levels": [], "levels_at_or_just_beyond_an_edge_in_HSE06": [{"transition": "(0/-1)", "above_valence_band_eV": {"HSE06": 2.28, "r2SCAN": 1.89, "r2SCAN_in_the_large_cell": 1.89}, "below_conduction_band_in_HSE06_eV": -0.05}]}, "S_P": {"stable_charges_in_HSE06": [1], "charge_transition_levels": []}}, "states": [{"method": "HSE06, with r²SCAN's change to the finer mesh in its energy", "charge": 1, "stable_for_fermi_levels_eV": [0.0, 1.89], "net_spin_μB": 0, "structure": "One N lies on a 4-fold site of P, with 4 Ga at 2.01 to 2.08 Å. One S lies on a 4-fold site of P, with 4 Ga at 2.43 to 2.52 Å. Those two atoms are 3.78 Å apart.", "energy_eV": {"HSE06": 225.916}, "of_which_Kumagai_Oba_correction_eV": 0.078, "nearest_atoms": ["N -1.33 0.00 -1.33", "S 1.33 0.00 1.33", "Ga -0.22 -1.24 -0.22", "Ga -0.16 1.18 -2.53", "Ga -2.53 1.18 -0.16", "Ga -2.54 -1.19 -2.54", "Ga -0.01 1.41 2.78", "Ga 2.79 1.41 -0.01", "Ga 2.78 -1.40 2.78"]}, {"method": "HSE06, with r²SCAN's change to the finer mesh in its energy", "charge": 0, "stable_for_fermi_levels_eV": null, "net_spin_μB": 1, "structure": "One S lies on a 4-fold site of P, with 4 Ga at 2.40 to 2.59 Å. One N lies on a 4-fold site of P, with 4 Ga at 2.03 to 2.05 Å. Those two atoms are 4.02 Å apart. Its largest moments, in μB, are 0.21 on Ga and 0.10 on N.", "energy_eV": {"HSE06": 227.885}, "of_which_Kumagai_Oba_correction_eV": 0}, {"method": "HSE06, with r²SCAN's change to the finer mesh in its energy", "charge": -1, "stable_for_fermi_levels_eV": [1.89, 2.24], "net_spin_μB": 0, "structure": "One Ga lies between the sites, with 1 N at 1.89 Å, 3 Ga at 2.48 to 3.19 Å and 2 P at 2.50 Å. One S lies on a 4-fold site of P, with 3 Ga at 2.34 to 2.35 Å. One N lies 0.79 Å from a 4-fold site of P, with 3 Ga at 1.88 to 1.89 Å. A 4-fold site of Ga is empty, 1.22 Å from the Ga, 2.42 Å from the S and 2.39 Å from the N.", "energy_eV": {"HSE06": 229.701}, "of_which_Kumagai_Oba_correction_eV": 0.138, "nearest_atoms": ["Ga -0.75 -0.75 -0.79", "S 1.51 1.50 0.55", "N -0.87 -0.87 1.09", "Ga -2.34 0.00 1.87", "Ga 0.00 -2.34 1.87", "P -1.26 1.31 -2.10", "P 1.31 -1.27 -2.10", "Ga 2.86 2.86 -0.79", "Ga 2.86 0.14 1.91", "Ga 0.14 2.86 1.91", "Ga -2.48 -2.49 -1.14", "P -1.21 1.52 3.28", "P 1.52 -1.21 3.28"], "next_state_found": {"method": "HSE06, with r²SCAN's change to the finer mesh in its energy", "higher_by_eV": {"HSE06": 0.3}, "net_spin_μB": 0, "structure": "One S lies 0.30 Å from a 4-fold site of P, with 4 Ga at 2.31 to 2.72 Å. One N lies 0.41 Å from a 4-fold site of P, with 4 Ga at 1.94 to 2.17 Å. Those two atoms are 4.54 Å apart."}}], "search": {"charges_tried": [-3, -2, -1, 0, 1, 2, 3], "r2SCAN_relaxations_in_the_small_cell": 360, "r2SCAN_relaxations_in_the_main_cell": 34, "HSE06_relaxations": 9}, "host_crystal": {"lattice": "relaxed in r²SCAN", "primitive_cell_Å": ["2.7255 -2.7255 0.0000", "-2.7255 0.0000 -2.7255", "2.7255 2.7255 0.0000"], "atoms_Å": ["Ga 0.0000 0.0000 0.0000", "P 1.3628 -1.3628 -1.3627"], "static_permittivity_in_r2SCAN_xx_yy_zz": [11.4, 11.4, 11.4], "supercells": {"small": {"atoms": 64, "nearest_image_Å": 10.9}, "main": {"atoms": 216, "nearest_image_Å": 16.4, "matrix": [[-3, -6, -3], [-3, 0, 3], [-3, 0, -3]], "k_point": [0.23, -0.23, -0.25]}, "large": {"atoms": 512, "nearest_image_Å": 21.8}}}, "notes_on_the_results": {"notes_with_values_in_HSE06_unless_they_name_another_method": ["N_P–S_P(-1) has more of the host's atoms off their sites than at +1, so its further carriers may be held by the rearranged host as much as by the defect."]}, "run_times": ["search of many r²SCAN relaxations, four at a time, in the small cell, 10 runs (64 atoms): 739 to 1,983 s each on 16 vCPUs (AMD EPYC).", "r²SCAN relaxation, in the main cell, 36 runs: 4 to 15 s each on one H100.", "HSE06 band edges, in the primitive cell (2 atoms): 6 s on 32 vCPUs (AMD EPYC).", "r²SCAN band edges, in the primitive cell, 2 runs (2 atoms): 5 to 24 s each on 32 vCPUs (AMD EPYC).", "HSE06 relaxation, in the main cell, 10 runs: 10 to 46 s each on one H100.", "r²SCAN single point, in the main cell on 2×2×2 k-points, 15 runs: 7 to 12 s each on one H100.", "r²SCAN single point, in the main cell, 4 runs: 4 to 6 s each on one H100.", "r²SCAN relaxation, in the large cell, 3 runs: 11 to 16 s each on one H100."]}